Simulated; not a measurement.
{"series": "Wet etching by HF, with 3 further water molecules: Si–NH₂, with NH₂ or OH on the centre", "what_changes": "the number of OH groups on the centre", "about": "These values are gathered from the members' own records, and the series may have further members that aren't given here. A pair of members is compared in the methods that have both. The methods disagree on it if two put it in opposite orders, each by more than any stated margin, and it's otherwise too close to tell if one is within that margin. Signs are counted likewise. A percentage is null where the mean size is within the margin. Agreement between methods doesn't show that they're right.", "quantities": [{"quantity": "the free-energy barrier at 25 °C, in kJ/mol, as the largest rise from the separate reactants, their complex or an intermediate", "methods_and_checks": ["Each cluster is a free molecule, whose name gives the bond that breaks after a dash, or as atoms 1 and 2 of its SMILES, and one step's rate isn't a film's etch rate. The functionals' values are def2-TZVPD single points by PySCF 2.15.1, in SMD water unless another continuum is named, on B3LYP-D4's structures, which a learned potential proposed, and with B3LYP-D4's vibrations. Any CCSD(T) is Psi4 1.11's DLPNO, with MP2's correction to the basis limit and ωB97M-V's solvation. The separate reactants are the cluster alone, and the etchant with its waters, each at 1 mol/L but for water, which is pure. Every method's barrier is along the path whose top is the lowest found by ωB97M-V, though it may start from a minimum beside that path, and every method's highest free energy is on that same path, which needn't be the lowest by the other methods. These calculations missed their check against measurements. ωB97M-V's barriers are 13 kJ/mol (17%) off on average for molecules in water, and order 49 of 53 clearly different pairs rightly, but its differences are about as far off as the measured ones are large. Against films' etch rates it's 27 kJ/mol (30%) off for Si, Ge and their compounds, and 44 (54%) too low for metals' oxides. It orders only 24 of 35 clear pairs of films rightly, and wrongly makes nitride faster than silica in dilute HF, and Ge slower than Si in H₂O₂."], "members": [{"member": "Si(NH₂)₃–NH₂", "note": "Associative.", "ωB97M-V": 16.5, "PBE0-D3(BJ)": 21.1, "r²SCAN-D4": 20.8, "LC-ωPBE-D3(BJ)": 23.4, "CCSD(T)": 17.4, "ωB97M-V in C-PCM": 19.0}, {"member": "Si(NH₂)₂(OH)–NH₂", "note": "Associative.", "ωB97M-V": 19.8, "PBE0-D3(BJ)": 29.0, "r²SCAN-D4": 24.4, "LC-ωPBE-D3(BJ)": 24.2, "CCSD(T)": 19.9, "ωB97M-V in C-PCM": 28.8}, {"member": "Si(NH₂)(OH)₂–NH₂", "note": "Associative.", "ωB97M-V": 24.0, "PBE0-D3(BJ)": 32.4, "r²SCAN-D4": 26.3, "LC-ωPBE-D3(BJ)": 28.7, "CCSD(T)": 27.3, "ωB97M-V in C-PCM": 25.4}, {"member": "Si(OH)₃–NH₂", "note": "Associative.", "ωB97M-V": 16.5, "PBE0-D3(BJ)": 21.2, "r²SCAN-D4": 17.7, "LC-ωPBE-D3(BJ)": 23.4, "CCSD(T)": 15.7, "ωB97M-V in C-PCM": 18.5}], "agreement": {"margin": 4.0, "all methods": {"on_each_member's_sign": {"agree": 4, "disagree": 0}, "on_each_pair's_order": {"agree": 2, "disagree": 0, "too_close_to_tell": 4}}, "PBE0-D3(BJ) against ωB97M-V": {"on_each_member's_sign": {"agree": 4, "disagree": 0}, "on_each_pair's_order": {"agree": 2, "disagree": 0, "too_close_to_tell": 4}, "mean_difference": 6.72, "mean_absolute_difference_as_percent_of_the_mean_size": 35.0, "mean_absolute_difference_in_changes_between_members_as_percent_of_their_mean_size": 67.8}, "r²SCAN-D4 against ωB97M-V": {"on_each_member's_sign": {"agree": 4, "disagree": 0}, "on_each_pair's_order": {"agree": 2, "disagree": 0, "too_close_to_tell": 4}, "mean_difference": 3.1, "mean_absolute_difference_as_percent_of_the_mean_size": 16.1, "mean_absolute_difference_in_changes_between_members_as_percent_of_their_mean_size": 47.3}, "LC-ωPBE-D3(BJ) against ωB97M-V": {"on_each_member's_sign": {"agree": 4, "disagree": 0}, "on_each_pair's_order": {"agree": 3, "disagree": 0, "too_close_to_tell": 3}, "mean_difference": 5.72, "mean_absolute_difference_as_percent_of_the_mean_size": 29.8, "mean_absolute_difference_in_changes_between_members_as_percent_of_their_mean_size": 37.6}, "CCSD(T) against ωB97M-V": {"on_each_member's_sign": {"agree": 4, "disagree": 0}, "on_each_pair's_order": {"agree": 3, "disagree": 0, "too_close_to_tell": 3}, "mean_difference": 0.875, "mean_absolute_difference_as_percent_of_the_mean_size": 6.6, "mean_absolute_difference_in_changes_between_members_as_percent_of_their_mean_size": 50.8}, "ωB97M-V in C-PCM against ωB97M-V": {"on_each_member's_sign": {"agree": 4, "disagree": 0}, "on_each_pair's_order": {"agree": 2, "disagree": 0, "too_close_to_tell": 4}, "mean_difference": 3.72, "mean_absolute_difference_as_percent_of_the_mean_size": 19.4, "mean_absolute_difference_in_changes_between_members_as_percent_of_their_mean_size": 90.3}}}, {"quantity": "the path's highest free energy above the separate reactants at 25 °C, in kJ/mol", "methods_and_checks": ["Each cluster is a free molecule, whose name gives the bond that breaks after a dash, or as atoms 1 and 2 of its SMILES, and one step's rate isn't a film's etch rate. The functionals' values are def2-TZVPD single points by PySCF 2.15.1, in SMD water unless another continuum is named, on B3LYP-D4's structures, which a learned potential proposed, and with B3LYP-D4's vibrations. Any CCSD(T) is Psi4 1.11's DLPNO, with MP2's correction to the basis limit and ωB97M-V's solvation. The separate reactants are the cluster alone, and the etchant with its waters, each at 1 mol/L but for water, which is pure. Every method's barrier is along the path whose top is the lowest found by ωB97M-V, though it may start from a minimum beside that path, and every method's highest free energy is on that same path, which needn't be the lowest by the other methods. These calculations missed their check against measurements. ωB97M-V's barriers are 13 kJ/mol (17%) off on average for molecules in water, and order 49 of 53 clearly different pairs rightly, but its differences are about as far off as the measured ones are large. Against films' etch rates it's 27 kJ/mol (30%) off for Si, Ge and their compounds, and 44 (54%) too low for metals' oxides. It orders only 24 of 35 clear pairs of films rightly, and wrongly makes nitride faster than silica in dilute HF, and Ge slower than Si in H₂O₂."], "members": [{"member": "Si(NH₂)₃–NH₂", "ωB97M-V": 5.6, "PBE0-D3(BJ)": 9.3, "r²SCAN-D4": 3.0, "LC-ωPBE-D3(BJ)": 5.8, "CCSD(T)": 11.4, "ωB97M-V in C-PCM": 18.0}, {"member": "Si(NH₂)₂(OH)–NH₂", "ωB97M-V": 10.1, "PBE0-D3(BJ)": 12.3, "r²SCAN-D4": 6.2, "LC-ωPBE-D3(BJ)": 9.7, "CCSD(T)": 15.6, "ωB97M-V in C-PCM": 21.7}, {"member": "Si(NH₂)(OH)₂–NH₂", "ωB97M-V": 10.9, "PBE0-D3(BJ)": 12.3, "r²SCAN-D4": 2.9, "LC-ωPBE-D3(BJ)": 11.8, "CCSD(T)": 17.1, "ωB97M-V in C-PCM": 17.5}, {"member": "Si(OH)₃–NH₂", "ωB97M-V": 8.9, "PBE0-D3(BJ)": 10.2, "r²SCAN-D4": -1.0, "LC-ωPBE-D3(BJ)": 11.3, "CCSD(T)": 14.8, "ωB97M-V in C-PCM": 11.0}], "agreement": {"margin": 4.0, "all methods": {"on_each_member's_sign": {"agree": 1, "disagree": 0, "too_close_to_tell": 3}, "on_each_pair's_order": {"agree": 0, "disagree": 1, "too_close_to_tell": 5}}, "PBE0-D3(BJ) against ωB97M-V": {"on_each_member's_sign": {"agree": 4, "disagree": 0}, "on_each_pair's_order": {"agree": 0, "disagree": 0, "too_close_to_tell": 6}, "mean_difference": 2.15, "mean_absolute_difference_as_percent_of_the_mean_size": 24.2, "mean_absolute_difference_in_changes_between_members_as_percent_of_their_mean_size": null}, "r²SCAN-D4 against ωB97M-V": {"on_each_member's_sign": {"agree": 1, "disagree": 0, "too_close_to_tell": 3}, "on_each_pair's_order": {"agree": 0, "disagree": 0, "too_close_to_tell": 6}, "mean_difference": -6.1, "mean_absolute_difference_as_percent_of_the_mean_size": 68.7, "mean_absolute_difference_in_changes_between_members_as_percent_of_their_mean_size": null}, "LC-ωPBE-D3(BJ) against ωB97M-V": {"on_each_member's_sign": {"agree": 4, "disagree": 0}, "on_each_pair's_order": {"agree": 1, "disagree": 0, "too_close_to_tell": 5}, "mean_difference": 0.775, "mean_absolute_difference_as_percent_of_the_mean_size": 11.0, "mean_absolute_difference_in_changes_between_members_as_percent_of_their_mean_size": null}, "CCSD(T) against ωB97M-V": {"on_each_member's_sign": {"agree": 4, "disagree": 0}, "on_each_pair's_order": {"agree": 2, "disagree": 0, "too_close_to_tell": 4}, "mean_difference": 5.85, "mean_absolute_difference_as_percent_of_the_mean_size": 65.9, "mean_absolute_difference_in_changes_between_members_as_percent_of_their_mean_size": null}, "ωB97M-V in C-PCM against ωB97M-V": {"on_each_member's_sign": {"agree": 4, "disagree": 0}, "on_each_pair's_order": {"agree": 0, "disagree": 0, "too_close_to_tell": 6}, "mean_difference": 8.18, "mean_absolute_difference_as_percent_of_the_mean_size": 92.1, "mean_absolute_difference_in_changes_between_members_as_percent_of_their_mean_size": null}}}, {"quantity": "the free energy of the whole reaction with the neutral reagent, between separate molecules with no explicit water at 25 °C, in kJ/mol", "methods_and_checks": ["Each cluster is a free molecule, whose name gives the bond that breaks after a dash, or as atoms 1 and 2 of its SMILES, and one step's rate isn't a film's etch rate. The functionals' values are def2-TZVPD single points by PySCF 2.15.1, in SMD water unless another continuum is named, on B3LYP-D4's structures, which a learned potential proposed, and with B3LYP-D4's vibrations. Any CCSD(T) is Psi4 1.11's DLPNO, with MP2's correction to the basis limit and ωB97M-V's solvation. The separate reactants are the cluster alone, and the etchant with its waters, each at 1 mol/L but for water, which is pure.", "Against eight measured equilibria, ωB97M-V's net reactions are 28 kJ/mol (109%) too favourable for the four in which HF replaces a borate's OH, and 6 (47%) off on average for the rest.", "Against the NBS tables (Wagman et al., J. Phys. Chem. Ref. Data 11, Suppl. 2, 1982), ωB97M-V in SMD hydrates a lone HF 14 kJ/mol (43%) too weakly, and a water 4 kJ/mol (16%) too strongly, which by itself makes the side with HF too high."], "members": [{"member": "Si(NH₂)₃–NH₂", "ωB97M-V": -97.4, "PBE0-D3(BJ)": -93.3, "r²SCAN-D4": -100.8, "LC-ωPBE-D3(BJ)": -94.6, "CCSD(T)": -95.3, "ωB97M-V in C-PCM": -98.0}, {"member": "Si(NH₂)₂(OH)–NH₂", "ωB97M-V": -93.7, "PBE0-D3(BJ)": -89.7, "r²SCAN-D4": -97.8, "LC-ωPBE-D3(BJ)": -90.5, "CCSD(T)": -92.8, "ωB97M-V in C-PCM": -95.4}, {"member": "Si(NH₂)(OH)₂–NH₂", "ωB97M-V": -86.0, "PBE0-D3(BJ)": -82.2, "r²SCAN-D4": -90.5, "LC-ωPBE-D3(BJ)": -82.2, "CCSD(T)": -85.8, "ωB97M-V in C-PCM": -88.7}, {"member": "Si(OH)₃–NH₂", "ωB97M-V": -78.5, "PBE0-D3(BJ)": -75.1, "r²SCAN-D4": -83.5, "LC-ωPBE-D3(BJ)": -74.2, "CCSD(T)": -80.0, "ωB97M-V in C-PCM": -81.8}], "agreement": {"margin": 4.0, "all methods": {"on_each_member's_sign": {"agree": 4, "disagree": 0}, "on_each_pair's_order": {"agree": 5, "disagree": 0, "too_close_to_tell": 1}}, "PBE0-D3(BJ) against ωB97M-V": {"on_each_member's_sign": {"agree": 4, "disagree": 0}, "on_each_pair's_order": {"agree": 5, "disagree": 0, "too_close_to_tell": 1}, "mean_difference": 3.83, "mean_absolute_difference_as_percent_of_the_mean_size": 4.3, "mean_absolute_difference_in_changes_between_members_as_percent_of_their_mean_size": 3.6}, "r²SCAN-D4 against ωB97M-V": {"on_each_member's_sign": {"agree": 4, "disagree": 0}, "on_each_pair's_order": {"agree": 5, "disagree": 0, "too_close_to_tell": 1}, "mean_difference": -4.25, "mean_absolute_difference_as_percent_of_the_mean_size": 4.8, "mean_absolute_difference_in_changes_between_members_as_percent_of_their_mean_size": 8.1}, "LC-ωPBE-D3(BJ) against ωB97M-V": {"on_each_member's_sign": {"agree": 4, "disagree": 0}, "on_each_pair's_order": {"agree": 5, "disagree": 0, "too_close_to_tell": 1}, "mean_difference": 3.53, "mean_absolute_difference_as_percent_of_the_mean_size": 4.0, "mean_absolute_difference_in_changes_between_members_as_percent_of_their_mean_size": 7.9}, "CCSD(T) against ωB97M-V": {"on_each_member's_sign": {"agree": 4, "disagree": 0}, "on_each_pair's_order": {"agree": 5, "disagree": 0, "too_close_to_tell": 1}, "mean_difference": 0.425, "mean_absolute_difference_as_percent_of_the_mean_size": 1.3, "mean_absolute_difference_in_changes_between_members_as_percent_of_their_mean_size": 17.9}, "ωB97M-V in C-PCM against ωB97M-V": {"on_each_member's_sign": {"agree": 4, "disagree": 0}, "on_each_pair's_order": {"agree": 5, "disagree": 0, "too_close_to_tell": 1}, "mean_difference": -2.07, "mean_absolute_difference_as_percent_of_the_mean_size": 2.3, "mean_absolute_difference_in_changes_between_members_as_percent_of_their_mean_size": 14.1}}}]}